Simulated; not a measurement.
{"formula": "In12Ga4Rh2O15", "space_group": "Pmn2_1", "property": "spin–orbit splittings at the band edges", "method": {"name": "r²SCAN with spin–orbit coupling", "program": "dft", "known_error": "In our tests on 11 semiconductors with no atom heavier than tellurium, r²SCAN's split-off energies were typically 5% under the measured ones (in Carrier and Wei, arXiv:cond-mat/0403409), while its gaps are usually too narrow, and its spin splittings have had only one test against measurement (Sakano et al., arXiv:1205.3005)."}, "notes": ["The bands, and so the gap, were made self-consistent with spin–orbit coupling, with no atom moved.", "Coordinates of k are in the reciprocal axes of the conventional cell.", "The remaining notes are on the crystal's structure and ground state.", "The gap of an oxide of Zn, Cd, In or tetravalent Sn in r²SCAN is often half the real one."], "structure": {"cell": {"a": 7.455, "b": 6.765, "c": 19.618}, "sites": [["In", "2a", 0, 0.0064, 0], ["In", "2a", 0, 0.2915, 0.2355], ["In", "2a", 0, 0.4789, 0.4837], ["In", "2a", 0, 0.8023, 0.252], ["In", "4b", 0.2293, 0.2246, 0.6209], ["In", "4b", 0.2352, 0.277, 0.8733], ["In", "4b", 0.2421, 0.7678, 0.865], ["In", "4b", 0.2504, 0.269, 0.1068], ["Ga", "2a", 0, 0.034, 0.7639], ["Ga", "2a", 0, 0.5155, 0.7371], ["Ga", "2a", 0, 0.5244, 0.9922], ["Ga", "2a", 0, 0.9866, 0.4912], ["Rh", "2a", 0, 0.0186, 0.1344], ["Rh", "2a", 0, 0.4896, 0.3498], ["O", "2a", 0, 0.0886, 0.6734], ["O", "2a", 0, 0.2137, 0.546], ["O", "2a", 0, 0.2891, 0.941], ["O", "2a", 0, 0.3184, 0.8014], ["O", "2a", 0, 0.7427, 0.933], ["O", "2a", 0, 0.7452, 0.7882], ["O", "2a", 0, 0.7588, 0.5487], ["O", "4b", 0.1908, 0.4998, 0.6768], ["O", "4b", 0.214, 0.522, 0.039], ["O", "4b", 0.2161, 0.9847, 0.4452], ["O", "4b", 0.2344, 0.0306, 0.8042]], "relaxed_in": "r²SCAN", "starting_structure": "a guess, made by putting other elements into another crystal's structure, and relaxing or resizing it with learned potentials"}, "values": {"r²SCAN_gap_without_the_coupling_eV": 1.95, "r²SCAN_gap_with_the_coupling_eV": 1.95, "valence_top_at": "near k = (0.33, 0.08, 0)", "conduction_bottom_at": "Γ", "valence_spin_splitting_meV": 2, "conduction_spin_splitting_meV": 0, "conduction_spin_splitting_coefficient_α_eV_Å": 0.05}, "ground_state": {"method": "r²SCAN", "program": "dft", "energy_above_hull_meV_per_atom": 0, "magnetic_order": "none"}, "notes_on_the_results": {"notes": ["Without the coupling, neither edge is a threefold level that lies clear of the other bands, so no split-off energy is given.", "Spins at the valence edge: the band's two branches lie 1.6 meV apart. The edge lies 0.160 Å⁻¹ from the zone-boundary point k = (0.5, 0, 0), where time reversal makes them meet, and 68 meV higher than the band there. That is more than the splitting, so the edge has been moved by something else, and no linear coefficient describes it.", "Spins at the conduction edge: the band's two branches lie within 1 meV of each other. Near Γ they part by 2αk, with a linear coefficient α of 0.05 eV Å along [0 1 0] and next to nothing across it. The spins keep mostly to one axis, along [1 0 0]. Their component along it makes up 99% of their squared length, with each direction of k weighted by its splitting squared. Rashba's pattern makes up 39% of the spins' squared length, with the same weights."]}, "run_times": {"this_property": ["r²SCAN+SOC single point with band energies (66 atoms, 12 k-points, with a search for the band edges over many further k-points): 25 min on 16 vCPUs (Intel Xeon)."]}}